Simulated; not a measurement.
{"formula": "CuMoO4", "space_group": "P-1", "property": "magnetic ground state among collinear orders", "method": {"name": "r²SCAN", "program": "dft", "known_error": "On insulators without a U in our tests, it told rightly whether a magnet has a net moment or is an antiferromagnet in 124 of 135, missed measured ordered moments by 0.4 μB on average, and gave an order to 9 of 22 that really have none. Its competing phases and elements may have used any of our builds. Put on one zero, their energies agreed within 0.13 meV per atom in nine of ten, but about one magnetic run in fifty ended in another state."}, "notes": ["The moments are spins alone, and a site's is that within a sphere whose radius is about 0.4 of its atom's shortest bond.", "A label such as O1 counts that element's sites, in the structure's order."], "caution": "Some of these results are doubtful; see the notes after them.", "structure": {"cell": {"a": 4.742, "b": 4.86, "c": 5.876, "alpha": 88.49, "beta": 80.65, "gamma": 87}, "sites": [["Cu", "2i", 0.0114, 0.2464, 0.3472], ["Mo", "2i", 0.4635, 0.2567, 0.825], ["O", "2i", 0.2349, 0.9022, 0.3796], ["O", "2i", 0.2472, 0.4317, 0.6467], ["O", "2i", 0.2802, 0.9541, 0.9085], ["O", "2i", 0.2885, 0.4257, 0.1227]], "relaxed_in": "r²SCAN", "starting_structure": "a calculated one from the Open Quantum Materials Database"}, "values": {"magnetic_order": "antiferromagnetic", "kind_of_order_is_decided_in_this_method": true, "net_moment_μB_per_formula_unit": 0.0, "site_moments_μB": {"Cu": [0.66, -0.66], "O1": [0.11, -0.11], "O2": [0.04, -0.04], "O4": [0.06, -0.06]}, "list_of_orders_from_another_structure_or_filling": [{"order": "parallel spins", "energy_meV_per_magnetic_atom": 0}, {"order": "the ground state's order (spins opposed in half of the Cu–Cu pairs at 3.14 Å, half at 4.49 Å, none at 4.63 Å and none at 5.81 Å)", "energy_meV_per_magnetic_atom": 0.4}, {"order": "spins opposed in none of the Cu–Cu pairs at 3.14 Å, all at 4.49 Å, all at 4.63 Å and all at 5.81 Å", "energy_meV_per_magnetic_atom": 0.7}, {"order": "spins opposed in none of the Cu–Cu pairs at 3.14 Å, all at 4.49 Å, none at 4.63 Å and all at 5.81 Å", "energy_meV_per_magnetic_atom": 0.8}, {"order": "spins opposed in all of the Cu–Cu pairs at 3.14 Å, all at 4.49 Å, none at 4.63 Å and none at 5.81 Å", "energy_meV_per_magnetic_atom": 2.8}]}, "ground_state": {"method": "r²SCAN", "program": "dft", "energy_above_hull_meV_per_atom": 0}, "notes_on_the_results": {"notes": ["By their coarse meshes of k-points, the list's energies can be several meV off.", "The runs in the list of orders had another structure, spin state or filling of the orbitals than the ground state, so their energies don't measure the coupling of its spins.", "The crystal's relaxation began in space group P2/c with 12 atoms in the primitive cell, and didn't keep that symmetry.", "Spins are parallel out to 2.95 Å, and opposed in all of the Cu–Cu pairs at 3.07 Å. The spins form alternating (012) layers, 2.5 Å apart.", "This is the lowest state found from 13 collinear starts. The list's distances and energies, per Cu, are from rougher runs with fewer k-points, on the structure to which parallel spins first relaxed. With the two compared states relaxed and with the full k-points, this state lies 21 meV per Cu below parallel spins. The list leaves out further states, from +1.0 up.", "This order ends lower than in the list, after a relaxation that strains the crystal by up to 9.5% and shifts atoms by up to 0.18 Å.", "Parallel spins gain 102 meV per Cu by a distortion that changes the crystal's symmetry, to which an opposed order led, and the comparison allows for that.", "Without a U, the gap in r²SCAN of a compound with moments on an open d shell can be several times too narrow."]}}